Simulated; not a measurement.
{"formula": "SrCoO3", "space_group": "R-3m", "property": "optical response and colour of a metal", "method": {"name": "r²SCAN+U (U = 2.3 eV on Co)", "program": "dft", "known_error": "In our tests on 21 metals, its reflectance near 633 nm missed the measured one by 4 percentage points in the median, but by 19 to 28 in copper, TiN and AuAl₂, and in an earlier test by 38 in VN."}, "notes": ["The spectrum is that of independent particles, without local fields or spin–orbit coupling. The free electrons' damping isn't calculated, but taken as 0.1 eV. The transitions between bands are smeared by 0.1 eV, and their lifetimes, which would smooth peaks and dips, are left out.", "A reflectance is a flat surface's at normal incidence, and the colour is that of its mirror reflection in daylight. They and ε are means over polarisations. The film is free-standing and has that mean ε, and the sunlight is AM1.5G. The sphere is far smaller than the wavelength, and a value for a range is a mean over photon energy.", "These are the figures of the magnetic order that is given, and can change much with that order. The plasma energy and colour can be far off if the moments are false.", "The lowest plasmon is taken as the first energy at which ε₁ rises through zero with an ε₂ under 2, or under 5 if that zero is sharp. The strongest peak of energy loss can lie far higher.", "The remaining notes are on the crystal's structure and ground state.", "A real form can lie above another if it is made at high pressure or temperature. DFT can also misrank two forms, as r²SCAN puts rutile above anatase, and hcp Co above bcc.", "r²SCAN+U can choose the wrong magnetic order, or give one to a crystal that really has none.", "With a U, an order of the d orbitals can distort a crystal far more than it really does."], "caution": "The crystal's structure or ground state is in some doubt; see the notes after the results.", "values": {"unscreened_plasma_energy_of_free_electrons_eV": 3.58, "lowest_plasmon_eV": 3.72, "interband_onset_eV": null, "width_of_clear_window_above_plasmon_eV": 0.0, "reflectance_percent": {"450 nm": 42, "550 nm": 52, "633 nm": 51, "650 nm": 51}, "permittivity_at_633_nm": {"ε1": -3.7, "ε2": 9.2}, "interband_ε2": {"0.5 eV": 4.6, "0.75 eV": 7.7, "1 eV": 14, "1.25 eV": 22, "1.5 eV": 15, "2 eV": 8.8, "3 eV": 3.0, "5 eV": 1.8}, "plasmonic_quality_−ε1/ε2_at_633_nm": 0.4, "colour_CIELAB": {"L*": 76, "a*": -2, "b*": 9, "C*": 9}, "sunlight_absorbed_by_an_opaque_piece_percent": 49, "daylight_through_a_10_nm_film_percent": 51, "absorption_of_a_small_sphere_in_water_um2_per_um3": {"400 to 700 nm": 46, "700 to 1350 nm": 8.9}, "mean_interband_ε2_from_800_to_2500_nm": 14}, "structure": {"cell": {"a": 5.436, "c": 6.576}, "sites": [["Sr", "3a", 0, 0, 0], ["Co", "3b", 0, 0, 0.5], ["O", "9e", 0.5, 0, 0]], "relaxed_in": "r²SCAN+U (U = 2.3 eV on Co)", "starting_structure": "a measured one from the Crystallography Open Database"}, "ground_state": {"method": "r²SCAN+U", "program": "dft", "energy_above_hull_meV_per_atom": 86, "magnetic_order": "ferromagnetic", "kind_of_order_is_decided_in_this_method": false}, "notes_on_the_results": {"notes": ["The mean ε₁ first rises through zero at 0.82 eV, but with an ε₂ of 11 that is too damped to count as a plasmon. The lowest zero that is sharp, or has little loss, is the plasmon at 3.72 eV. By axis, the lowest plasmons are: none under 8 eV (a zero at 0.85 eV is too damped) across c and 3.82 eV (a zero at 0.79 eV is too damped) along c.", "Up to 8 eV, the mean ε₂ of the transitions between bands has local peaks of 22 at 1.2 eV, 2.9 at 4.7 eV and 2.7 at 6.0 eV. It is already over 1 at 0.3 eV, the lowest energy that is looked at, so no onset is given. It is over 1 at the plasmon, so no clear window, in which it would stay under 1, opens there.", "At 633 nm, depending on the polarisation, it reflects 49% across c and 57% along c, a contrast of 8 points.", "Between 0.5 and 5 eV, a small sphere of it in water absorbs with its most prominent peak at 2.80 eV, where its cross-section for each volume is 68 μm² per μm³ and ε is −2.0 + 3.7i for the polarisation that absorbs most. The sphere's plasmon needs ε₁ near −3.5 and a small ε₂.", "From 3.66 eV to 3.82 eV, ε₁ is negative for one polarisation and positive for another, and that is the widest of several such stretches. But to count as hyperbolic it has to be larger in size than ε₂ in both, and no such range is 0.05 eV wide. Within that stretch it comes nearest at 3.75 eV, where ε is 0.24 + 1.9i across c and −0.21 + 1.5i along c.", "The remaining notes are on the crystal's structure and ground state.", "The crystal's structure is within 0.1 Å of space group Pm-3m.", "The crystal's relaxation began in space group Pm-3m with 5 atoms in the primitive cell, and didn't keep that symmetry.", "Another structure of this formula, one built by analogy with a form of BaSr₃Co₄O₁₂, in space group Pnma, lies 83 meV per atom below the crystal.", "The magnetic order is undecided, since the lowest states are too close to rank with confidence.", "The Co ions lie on a symmetry axis and, by a rough count from the net moment, may have their d level partly filled, and no run started from a Jahn–Teller distortion that alternates from ion to ion. So r²SCAN+U could have missed a gap that needs such a distortion, or an order of the orbitals or charges.", "The crystal comes out as a metal with its U, which suits insulators: a U favours moments, and an order of charges or orbitals that would open a gap can be missed."]}, "run_times": {"this_property": ["r²SCAN+U single point with independent-particle optics (5 atoms, 2,048 k-points, 30 empty bands, spin-polarised): 62 min on 4 vCPUs (AMD EPYC)."]}}